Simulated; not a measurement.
{"formula": "LaHfNbIr2", "space_group": "I-4m2", "property": "electric field gradients and quadrupole couplings", "method": {"name": "r²SCAN", "program": "dft", "known_error": "These runs use's own PAW data, which differ from the ground state's."}, "notes": ["The gradients are for atoms at rest. Vzz is the tensor's principal value of largest size. A coupling is the size of eQVzz/h, for the isotope's tabulated quadrupole moment Q (Stone, IAEA, INDC(NDS)-0833, 2021).", "Spin–orbit coupling is left out, which can move the gradients at and beside Hf and Ir. In our tests it moved some heavy elements' by next to nothing, and Bi's in Bi₂Se₃ by over half."], "caution": "Some of these results are doubtful; see the notes after them.", "structure": {"cell": {"a": 4.504, "c": 10.736}, "sites": [["La", "2a", 0, 0, 0], ["Hf", "2c", 0, 0.5, 0.25], ["Nb", "2d", 0, 0.5, 0.75], ["Ir", "4e", 0, 0, 0.376]], "relaxed_in": "r²SCAN", "starting_structure": "a calculated one from the Alexandria database"}, "values": {"sites": {"La": {"Vzz_1e21_V_per_m2": 7.57, "asymmetry": 0.0, "isotope": "139La", "quadrupole_coupling_size_MHz": 37.7, "highest_NQR_line_MHz": 8.08}, "Hf": {"Vzz_1e21_V_per_m2": 27.4, "asymmetry": 0.0, "isotope": "177Hf", "quadrupole_coupling_size_MHz": 2232, "highest_NQR_line_MHz": 478}, "Nb": {"Vzz_1e21_V_per_m2": 7.46, "asymmetry": 0.0, "isotope": "93Nb", "quadrupole_coupling_size_MHz": 57.7, "highest_NQR_line_MHz": 9.62}, "Ir": {"Vzz_1e21_V_per_m2": -23.4, "asymmetry": 0.24, "Vzz_axis": "along c (towards a neighbouring Ir)", "isotope": "191Ir", "quadrupole_coupling_size_MHz": 462, "highest_NQR_line_MHz": 233}}}, "ground_state": {"method": "r²SCAN", "program": "dft", "energy_above_hull_meV_per_atom": 17, "magnetic_order": "none"}, "notes_on_the_results": {"notes": ["By Löwdin's projections in the DFT code, Ir's d orbitals hold 7.92 electrons, and dxy + dx²−y² − (dxz + dyz)/2 − dz² is −0.01, with z along the axis of Vzz. These counts move charge from anions to cations, so they compare only between sites with like neighbours, and to about 0.03 electron. A positive imbalance makes Vzz more positive, but uneven p orbitals, which aren't counted, often outweigh it.", "The gradient at Ir is less sure than the known error says.", "At La, Hf and Nb, a coarser mesh of k-points may change the gradient by up to a quarter, or by 0.04 × 10²¹ V/m² where it is small."]}, "run_times": {"this_property": ["r²SCAN single point with electric field gradients (5 atoms, 3,888 k-points): 2.3 min on 4 vCPUs (Intel Xeon).", "r²SCAN single point with electric field gradients on a coarser k-mesh as a check (5 atoms, 1,600 k-points): 43 s on 4 vCPUs (Intel Xeon).", "r²SCAN single point (5 atoms, 864 k-points): 29 s on 4 vCPUs (AMD EPYC).", "Together these used 14 vCPU-minutes."]}}